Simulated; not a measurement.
{"formula": "Mg2CuSn", "space_group": "P2_1/m", "property": "relaxed structure and formation energy", "method": {"name": "r²SCAN", "program": "dft", "known_error": "On alloys and other crystals with few anions or none in our tests, it missed measured formation enthalpies by 0.05 eV per atom and volumes by 1.5% on average. Its competing phases and elements may have used any of our builds. Put on one zero, their energies agreed within 0.13 meV per atom in nine of ten, but about one magnetic run in fifty ended in another state."}, "notes": ["A learned potential took the relaxation's first steps, and DFT finished it. No distortion of lower symmetry was looked for, except any that an order of spins or orbitals brings, so the crystal may be unstable against one.", "The values with spin–orbit coupling rest on a further run, with no atom moved. All the others leave it out.", "The hull is built from a list of measured and predicted phases of these elements, in the same method. Most of those were relaxed by a learned potential and then loosely by DFT, which in a few left the potential's cell as it was.", "In our tests the cohesive energies of 22 transition metals missed by 0.4 eV per atom on average, and a compound carries its elements' errors in proportion.", "The states at the Fermi level are averaged over about 0.1 eV.", "A label such as Mg1 counts that element's sites, in the structure's order.", "The formation energy is relative to hcp Mg, fcc Cu and grey Sn.", "Our list of phases has no other structure of this formula, so none was compared.", "r²SCAN puts grey tin, the reference for Sn, about 0.1 eV per atom too far below white tin, the metal (against the real difference in Mehl et al., arXiv:2010.07168). So a metal's formation energy can be about 0.1 eV too high for each Sn atom, as our fit to measured intermetallics also finds, with a wide scatter. That changes its energy above the hull only where elemental Sn is a competing phase."], "structure": {"cell": {"a": 5.611, "b": 4.368, "c": 6.906, "beta": 112.46}, "sites": [["Mg", "2e", 0.1335, 0.25, 0.4208], ["Mg", "2e", 0.248, 0.25, 0.911], ["Cu", "2e", 0.6178, 0.25, 0.3239], ["Sn", "2e", 0.6791, 0.25, 0.7691]], "relaxed_in": "r²SCAN", "before_relaxation": {"source": "a calculated one from the Alexandria database", "space_group": "P2_1/m", "cell": {"a": 5.667, "b": 4.38, "c": 6.991, "beta": 112.23}, "sites": [["Mg", "2e", 0.1325, 0.25, 0.423], ["Mg", "2e", 0.2481, 0.25, 0.9103], ["Cu", "2e", 0.6214, 0.25, 0.3255], ["Sn", "2e", 0.6816, 0.25, 0.7685]]}}, "values": {"formation_energy_eV_per_atom": -0.095, "energy_above_hull_meV_per_atom": 114, "cohesive_energy_eV_per_atom": 2.74, "band_gap_eV": 0.0, "states_at_fermi_level_per_eV_per_atom": 0.27, "unenhanced_sommerfeld_coefficient_mJ_per_K2_per_mol_of_atoms": 0.65, "density_g_per_cm3": 4.9, "volume_Å3_per_atom": 19.56, "magnetic_order": "none", "formation_energy_with_spin_orbit_eV_per_atom": -0.096, "band_gap_with_spin_orbit_eV": 0.0, "states_at_fermi_level_with_spin_orbit_per_eV_per_atom": 0.27, "dimensions_of_bonding": 3, "is_polar": false, "nearest_neighbours_Å": {"Cu–Sn": 2.67, "Mg–Cu": 2.71}, "neighbours": {"Mg1": "4 Cu (1 at 2.71, 2 at 2.82 and 1 at 3.04 Å), 3 Sn (2 at 2.94 and 1 at 3.09 Å) and 5 Mg (2 at 3.08, 1 at 3.20 and 2 at 3.29 Å)", "Mg2": "3 Cu (1 at 2.81 and 2 at 2.98 Å), 4 Sn (1 at 2.94, 1 at 2.96 and 2 at 3.02 Å) and 3 Mg (1 at 3.20 and 2 at 3.29 Å)", "Cu": "3 Sn (2 at 2.67 and 1 at 2.96 Å) and 7 Mg at 2.71 to 3.04 Å", "Sn": "3 Cu (2 at 2.67 and 1 at 2.96 Å) and 7 Mg at 2.94 to 3.09 Å"}, "shortest_distances_of_other_pairs_Å": {"Cu–Cu": 3.86}, "lowest_mixture_of_other_formulas": [{"formula": "Mg2Sn", "space_group": "Fm-3m", "share_of_atoms": 0.5, "formation_energy_eV_per_atom": -0.26, "structure_is_from": "the Materials Project"}, {"formula": "MgCu2", "space_group": "Fd-3m", "share_of_atoms": 0.25, "formation_energy_eV_per_atom": -0.126, "structure_is_from": "the Materials Project"}, {"formula": "MgCuSn", "space_group": "F-43m", "share_of_atoms": 0.25, "formation_energy_eV_per_atom": -0.189, "structure_is_from": "the Materials Project"}], "energy_above_that_mixture_meV_per_atom": 114}, "notes_on_the_results": {"notes": ["No moments survive from a start with parallel spins."]}, "run_times": {"relaxation_and_ground_state": ["The learned potential PET-MAD, first guess at the structure, which DFT may not use (8 atoms): 7 s on 4 vCPUs (AMD EPYC).", "r²SCAN single point, 3 runs (8 atoms): from 9 s (200 k-points, light settings) to 18 s (200 k-points, spin-polarised, light settings) on 4 vCPUs (AMD EPYC), summing to 41 s.", "r²SCAN single point (8 atoms, 560 k-points): 8 s on 16 vCPUs (AMD EPYC).", "r²SCAN relaxation, 2 runs (8 atoms, 5 steps): 14 s (270 k-points) and 14 s (560 k-points) on 16 vCPUs (AMD EPYC).", "r²SCAN single point with band energies (8 atoms, 270 k-points, bands at 428 k-points): 13 s on 16 vCPUs (AMD EPYC).", "r²SCAN single point with density of states (8 atoms, 120 k-points, 960-point k-mesh for the density of states): 8 s on 16 vCPUs (AMD EPYC).", "r²SCAN+SOC single point with density of states (8 atoms, 120 k-points, 960-point k-mesh for the density of states): 28 s on 16 vCPUs (AMD EPYC).", "Together these used 26 vCPU-minutes."]}}